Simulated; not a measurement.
{"material": "GaSe on MgAl₂S₄", "family": "stacked monolayers of unlike semiconductors", "design": {"first": "MgAl2S4", "second": "GaSe"}, "what": "The band offsets of one monolayer on another. The barrier for an electron is the second sheet's conduction edge less the first's, and for a hole the first's valence edge less the second's. Where a sheet's two faces are of different elements, the one named last faces the other sheet. A polar sheet's free structure may be given either way up. No sheet's stability was tested. Structures are Cartesian, in Å.", "method": "Each free sheet is relaxed in r²SCAN+rVV10 within its structure type, after a rough relaxation in PBEsol. Its band edges against the vacuum are HSE06's, with r²SCAN's shift by spin–orbit coupling. A slightly strained common cell, relaxed in r²SCAN+rVV10, adds the dipole that joining makes. It stands for a twisted or incommensurate stack, on which the spacing and binding depend. The sheets' mixing of states and screening of each other are left out, as are excitons, and an alloy is one ordered cell. All is in VASP, without spin polarisation.", "check_against_measurements": {"summary": "No barrier for electrons was scored against a measurement in this family. Five between dichalcogenides of Mo, W or Pt were missed by 0.07 eV on average (Baranowski 2017, Li 2021, Catanzaro 2023, Zhao 2024, Zhang 2025). The one that was found for another sheet, from MoS₂ into BN, is converted from two measurements for holes that disagree (Xing 2020, Huberich 2026), and the calculation is 1.3 eV under their mean. The barrier for holes failed its check, mostly through doubtful measurements that it missed by up to 2.8 eV, as from WSe₂ into SnS₂ (Zribi 2019). It was 0.4 to 0.5 eV too small into BN from three dichalcogenides (Ulstrup 2019, Sushko 2020, Magorrian 2022), and 0.4 too large from MoSe₂ into PbI₂ (Xiao 2020). From WS₂ into GaS it is 0.97 eV, against 0.58 for stoichiometric GaS and 0.92 for a sulphur-poor film (Lu 2021). The least change below is a guess from those misses. No binding energy was checked.", "properties": {"barrier for electrons": {"bar": "unchecked", "least_change_taken_as_resolved": "0.6 eV"}}, "failed": {"barrier for holes": "an error in a change of 1.12 eV, against a bar of 0.35 and 1.07 for predicting no change, mostly through three doubtful measurements among nine"}}, "caution": "Some of these results are doubtful; see the notes after them.", "first": {"name": "MgAl2S4", "formula": "MgAl2S4", "structure_type": "octahedra between two planes of tetrahedra", "edges_against_the_facing_vacuum_eV": {"r2SCAN": {"valence": -5.553, "conduction": -3.004}, "HSE06": {"valence": -5.929, "conduction": -2.881}, "HSE06_with_spin_orbit_shift": {"valence": -5.899, "conduction": -2.881}}, "edges_in_this_cell's_zone": ["Γ", "M"], "gap_eV": 3.018, "least_direct_gap_eV": 3.237, "vacuum_rise_from_far_to_facing_side_eV": -0.0, "before_relaxing": {"symbols": ["Mg", "S", "Al", "S", "Al", "S", "S"], "cell": [[3.715232, 0.0, 0.0], [-1.857616, 3.217485, 0.0], [0.0, 0.0, 23.038373]], "positions": [[0.0, 0.0, 11.519186], [-0.0, 2.14499, 10.138035], [-0.0, 2.14499, 7.967679], [1.857616, 1.072495, 12.900337], [1.857616, 1.072495, 15.070693], [0.0, 0.0, 7.0], [0.0, 0.0, 16.038372]]}, "relaxed": {"symbols": ["Mg", "S", "Al", "S", "Al", "S", "S"], "cell": [[3.6778, 0.0, 0.0], [-1.8389, 3.185068, 0.0], [0.0, 0.0, 22.991426]], "positions": [[0.0, 0.0, 11.495713], [-0.0, 2.123379, 10.111002], [-0.0, 2.123379, 7.956874], [1.8389, 1.061689, 12.880424], [1.8389, 1.061689, 15.034552], [0.0, 0.0, 7.0], [0.0, 0.0, 15.991426]]}}, "second": {"name": "GaSe", "formula": "GaSe", "structure_type": "like GaSe, with pairs of bonded cations", "edges_against_the_facing_vacuum_eV": {"r2SCAN": {"valence": -6.069, "conduction": -3.491}, "HSE06": {"valence": -6.356, "conduction": -3.353}, "HSE06_with_spin_orbit_shift": {"valence": -6.333, "conduction": -3.35}}, "edges_in_this_cell's_zone": ["0.28 Å⁻¹ from Γ", "Γ"], "gap_eV": 2.983, "least_direct_gap_eV": 3.05, "vacuum_rise_from_far_to_facing_side_eV": 0.0, "before_relaxing": {"symbols": ["Se", "Ga", "Ga", "Se"], "cell": [[3.7268, 0.0, 0.0], [-1.8634, 3.227503, 0.0], [0.0, 0.0, 18.655148]], "positions": [[0.0, 2.151669, 7.0], [0.0, 0.0, 8.107574], [0.0, 0.0, 10.547574], [0.0, 2.151669, 11.655148]]}, "relaxed": {"symbols": ["Se", "Ga", "Ga", "Se"], "cell": [[3.751026, 0.0, 0.0], [-1.875513, 3.248484, 0.0], [0.0, 0.0, 18.760122]], "positions": [[-0.0, 2.165656, 7.0], [-0.0, 0.0, 8.164081], [-0.0, 0.0, 10.596041], [-0.0, 2.165656, 11.760122]]}}, "alignment": "type II, with electrons in GaSe and holes in MgAl₂S₄, 2.60 eV apart", "barriers_from_first_into_second_eV": {"electron": -0.422, "hole": 0.386}, "stack": {"principal_strains": [[0.01, 0.01], [-0.0097, -0.0097]], "spacing_A": 3.617, "rigid_binding_meV_per_A2": 12.06, "rise_of_second_sheet_by_the_dipole_eV": 0.047, "before_relaxing": {"symbols": ["Mg", "S", "Al", "S", "Al", "S", "S", "Mg", "S", "Al", "S", "Al", "S", "S", "Mg", "S", "Al", "S", "Al", "S", "S", "Mg", "S", "Al", "S", "Al", "S", "S", "Mg", "S", "Al", "S", "Al", "S", "S", "Mg", "S", "Al", "S", "Al", "S", "S", "Mg", "S", "Al", "S", "Al", "S", "S", "Se", "Ga", "Ga", "Se", "Se", "Ga", "Ga", "Se", "Se", "Ga", "Ga", "Se", "Se", "Ga", "Ga", "Se", "Se", "Ga", "Ga", "Se", "Se", "Ga", "Ga", "Se", "Se", "Ga", "Ga", "Se"], "cell": [[9.82789, 0.0, 0.0], [4.913945, 8.511203, 0.0], [0.0, 0.0, 31.090548]], "positions": [[8.423906, 7.295317, 11.495713], [9.827891, 5.674135, 10.111002], [9.827891, 5.674135, 7.956874], [7.721914, 5.26884, 12.880424], [7.721914, 5.26884, 15.034552], [8.423906, 7.295317, 7.0], [8.423906, 7.295317, 15.991426], [11.933867, 6.079431, 11.495713], [3.509961, 4.458249, 10.111002], [3.509961, 4.458249, 7.956874], [11.231875, 4.052954, 12.880424], [11.231875, 4.052954, 15.034552], [11.933867, 6.079431, 7.0], [11.933867, 6.079431, 15.991426], [5.615937, 4.863544, 11.495713], [7.019922, 3.242363, 10.111002], [7.019922, 3.242363, 7.956874], [4.913945, 2.837068, 12.880424], [4.913945, 2.837068, 15.034552], [5.615937, 4.863544, 7.0], [5.615937, 4.863544, 15.991426], [9.125898, 3.647658, 11.495713], [10.529883, 2.026477, 10.111002], [10.529883, 2.026477, 7.956874], [8.423906, 1.621182, 12.880424], [8.423906, 1.621182, 15.034552], [9.125898, 3.647658, 7.0], [9.125898, 3.647658, 15.991426], [2.807969, 2.431772, 11.495713], [4.211953, 0.81059, 10.111002], [4.211953, 0.81059, 7.956874], [2.105976, 0.405296, 12.880424], [2.105976, 0.405296, 15.034552], [2.807969, 2.431772, 7.0], [2.807969, 2.431772, 15.991426], [6.31793, 1.215886, 11.495713], [12.635859, 8.105907, 10.111002], [12.635859, 8.105907, 7.956874], [10.529882, 7.700612, 12.880424], [10.529882, 7.700612, 15.034552], [6.31793, 1.215886, 7.0], [6.31793, 1.215886, 15.991426], [0.0, 0.0, 11.495713], [6.31793, 6.890021, 10.111002], [6.31793, 6.890021, 7.956874], [4.211953, 6.484726, 12.880424], [4.211953, 6.484726, 15.034552], [0.0, 0.0, 7.0], [0.0, 0.0, 15.991426], [12.243867, 5.43884, 24.090548], [11.541875, 7.465317, 22.926467], [11.541875, 7.465317, 20.494507], [12.243867, 5.43884, 19.330426], [8.733906, 4.222954, 24.090548], [8.031914, 6.249431, 22.926467], [8.031914, 6.249431, 20.494507], [8.733906, 4.222954, 19.330426], [1.713984, 1.791181, 24.090548], [10.839883, 3.817658, 22.926467], [10.839883, 3.817658, 20.494507], [1.713984, 1.791181, 19.330426], [5.223945, 3.007068, 24.090548], [4.521953, 5.033544, 22.926467], [4.521953, 5.033544, 20.494507], [5.223945, 3.007068, 19.330426], [8.031914, 0.575295, 24.090548], [7.329922, 2.601772, 22.926467], [7.329922, 2.601772, 20.494507], [8.031914, 0.575295, 19.330426], [9.435898, 7.870612, 24.090548], [3.819961, 1.385886, 22.926467], [3.819961, 1.385886, 20.494507], [9.435898, 7.870612, 19.330426], [5.925937, 6.654726, 24.090548], [0.31, 0.17, 22.926467], [0.31, 0.17, 20.494507], [5.925937, 6.654726, 19.330426]]}, "relaxed": {"symbols": ["Mg", "S", "Al", "S", "Al", "S", "S", "Mg", "S", "Al", "S", "Al", "S", "S", "Mg", "S", "Al", "S", "Al", "S", "S", "Mg", "S", "Al", "S", "Al", "S", "S", "Mg", "S", "Al", "S", "Al", "S", "S", "Mg", "S", "Al", "S", "Al", "S", "S", "Mg", "S", "Al", "S", "Al", "S", "S", "Se", "Ga", "Ga", "Se", "Se", "Ga", "Ga", "Se", "Se", "Ga", "Ga", "Se", "Se", "Ga", "Ga", "Se", "Se", "Ga", "Ga", "Se", "Se", "Ga", "Ga", "Se", "Se", "Ga", "Ga", "Se"], "cell": [[9.82789, 0.0, 0.0], [4.913945, 8.511203, 0.0], [0.0, 0.0, 31.364419]], "positions": [[8.424109, 7.289887, 11.479029], [9.827774, 5.674406, 10.097099], [9.827758, 5.674154, 7.940255], [7.721111, 5.264642, 12.863371], [7.720971, 5.27053, 15.022636], [8.423292, 7.297208, 7.000594], [8.420902, 7.293296, 15.963919], [11.92856, 6.081307, 11.479814], [3.507909, 4.456981, 10.100657], [3.510677, 4.458158, 7.942664], [11.235971, 4.054638, 12.862494], [11.231109, 4.052014, 15.021171], [11.935637, 6.078933, 7.000626], [11.931905, 6.08274, 15.957221], [5.610367, 4.857365, 11.473826], [7.019715, 3.244616, 10.100509], [7.019309, 3.241698, 7.942516], [4.914259, 2.836647, 12.863121], [4.914441, 2.837294, 15.023041], [5.617239, 4.864678, 7.000579], [5.61727, 4.862726, 15.968553], [9.129224, 3.653738, 11.479297], [10.527913, 2.025417, 10.102139], [10.529499, 2.025591, 7.943807], [8.421899, 1.62001, 12.86436], [8.42407, 1.61974, 15.023506], [9.124388, 3.64629, 7.000617], [9.127655, 3.643306, 15.956741], [2.812519, 2.427756, 11.472199], [4.214399, 0.80974, 10.100776], [4.211393, 0.811377, 7.942815], [2.10647, 0.408199, 12.865185], [2.105276, 0.404619, 15.02431], [2.806185, 2.432489, 7.000521], [2.811051, 2.436048, 15.964786], [6.322575, 1.221954, 11.474577], [12.637647, 8.105126, 10.101761], [12.636683, 8.106135, 7.943648], [10.525741, 7.703655, 12.863028], [10.530316, 7.700844, 15.022215], [6.31797, 1.214185, 7.00058], [6.315193, 1.21478, 15.968987], [0.000786, -0.0013, 11.488947], [6.3173, 6.891368, 10.102046], [6.317215, 6.890808, 7.943733], [4.214185, 6.482909, 12.864715], [4.212601, 6.485728, 15.02391], [-0.000119, 1e-05, 7.0], [0.001178, 0.000451, 15.967836], [12.243887, 5.439346, 24.364283], [11.542056, 7.464538, 23.184882], [11.542533, 7.465363, 20.761141], [12.246251, 5.434417, 19.586805], [8.734326, 4.223583, 24.361989], [8.026668, 6.250712, 23.18433], [8.026638, 6.251322, 20.761341], [8.731514, 4.228028, 19.588884], [1.714951, 1.791595, 24.364419], [10.8426, 3.817249, 23.185094], [10.842688, 3.816746, 20.762436], [1.711122, 1.789525, 19.580058], [5.225095, 3.007235, 24.361555], [4.520326, 5.035152, 23.184521], [4.521469, 5.034126, 20.76057], [5.221612, 3.006276, 19.577917], [8.032309, 0.575631, 24.363084], [7.331777, 2.6022, 23.183996], [7.330019, 2.601405, 20.760107], [8.033315, 0.574879, 19.577693], [9.434399, 7.868559, 24.36335], [3.820375, 1.38211, 23.184596], [3.820947, 1.382458, 20.759632], [9.440702, 7.871064, 19.581483], [5.924559, 6.655562, 24.364092], [0.311619, 0.172432, 23.184282], [0.311423, 0.172575, 20.760224], [5.925461, 6.657252, 19.576579]]}}, "notes_on_the_results": {"warnings": ["One barrier is too near zero for this method to settle the type of alignment."]}, "run_times": ["r²SCAN+rVV10 relaxation of a free sheet in VASP, on 9×9 k-points, 2 runs (4 to 7 atoms): 320 to 466 s each on 16 vCPUs (AMD EPYC).", "r²SCAN and HSE06 bands of a free sheet in VASP, on 12×12 k-points, 2 runs (4 to 7 atoms): 232 to 626 s each on 16 vCPUs (AMD EPYC).", "r²SCAN bands of a free sheet with spin–orbit coupling in VASP, on 24×24 k-points, 2 runs (4 to 7 atoms): 278 to 370 s each on 16 vCPUs (AMD EPYC).", "r²SCAN+rVV10 search for the stack's spacing in VASP, on 3×3 k-points (77 atoms): 1,627 s on 60 vCPUs (AMD EPYC).", "r²SCAN+rVV10 relaxation of the stack in VASP, on 3×3 k-points (77 atoms): 1,277 s on 60 vCPUs (AMD EPYC).", "r²SCAN+rVV10 energy and dipole of the stack in VASP, on 3×3 k-points (77 atoms): 1,197 s on 60 vCPUs (Intel Xeon).", "r²SCAN+rVV10 energy and dipole of the stack's lower sheet in VASP, on 3×3 k-points (49 atoms): 329 s on 60 vCPUs (AMD EPYC).", "r²SCAN+rVV10 energy and dipole of the stack's upper sheet in VASP, on 3×3 k-points (28 atoms): 414 s on 60 vCPUs (Intel Xeon)."]}